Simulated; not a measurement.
{"formula": "K3ScTa2O8", "space_group": "P-3m1", "property": "spin–orbit splittings at the band edges", "method": {"name": "r²SCAN with spin–orbit coupling", "program": "dft", "known_error": "In our tests on 11 semiconductors with no atom heavier than tellurium, r²SCAN's split-off energies were typically 5% under the measured ones (in Carrier and Wei, arXiv:cond-mat/0403409), while its gaps are usually too narrow, and its spin splittings have had only one test against measurement (Sakano et al., arXiv:1205.3005)."}, "notes": ["The bands, and so the gap, were made self-consistent with spin–orbit coupling, with no atom moved.", "The crystal has an inversion, which with time reversal keeps every level twofold, so no band's spins are split.", "The remaining notes are on the crystal's structure and ground state.", "In a wide-gap oxide of Ti, V, Nb, Ta, Mo or W, the gap in r²SCAN is typically 0 to 15% below the measured edge of absorption, by our tests."], "values": {"r²SCAN_gap_without_the_coupling_eV": 4.66, "r²SCAN_gap_with_the_coupling_eV": 4.6, "valence_top_at": "M", "conduction_bottom_at": "Γ", "valence_spin_splitting_meV": 0, "valence_spin_splitting_coefficient_α_eV_Å": 0, "conduction_spin_splitting_meV": 0, "conduction_spin_splitting_coefficient_α_eV_Å": 0}, "structure": {"cell": {"a": 5.931, "c": 7.513}, "sites": [["K", "1a", 0, 0, 0], ["K", "2d", "1/3", "2/3", 0.3329], ["Sc", "1b", 0, 0, 0.5], ["Ta", "2d", "1/3", "2/3", 0.7629], ["O", "2d", "1/3", "2/3", 1.0028], ["O", "6i", 0.165, 0.835, 0.6689]], "relaxed_in": "r²SCAN", "starting_structure": "a calculated one from the Alexandria database"}, "ground_state": {"method": "r²SCAN", "program": "dft", "energy_above_hull_meV_per_atom": 77, "magnetic_order": "none"}, "notes_on_the_results": {"notes": ["Without the coupling, neither edge is a threefold level that lies clear of the other bands, so no split-off energy is given."]}, "run_times": {"this_property": ["r²SCAN+SOC single point with band energies (14 atoms, 48 k-points, with a search for the band edges over many further k-points): 8 s on 16 vCPUs (Intel Xeon)."]}}